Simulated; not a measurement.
{"formula": "Ca2NiCoSi4O12", "space_group": "C2", "property": "magnetic ground state among collinear orders", "method": {"name": "r²SCAN+U (U = 2.4 eV on Ni and 2.3 eV on Co)", "program": "dft", "known_error": "On oxides and halides with a U in our tests, it told rightly whether a magnet has a net moment or is an antiferromagnet in 158 of 184, missed measured ordered moments by 0.3 μB on average, and gave an order to 10 of 11 that really have none. Its competing phases and elements may have used one too. Put on one zero, their energies agreed within 0.13 meV per atom in nine of ten, but about one magnetic run in fifty ended in another state."}, "notes": ["The moments are spins alone, and a site's is that within a sphere whose radius is about 0.4 of its atom's shortest bond.", "A label such as O1 counts that element's sites, in the structure's order.", "In our tests on oxides, the gap in r²SCAN with a U missed measured ones by 0.5 eV on average, and was about as often too wide as too narrow."], "caution": "Some of these results are doubtful; see the notes after them.", "structure": {"cell": {"a": 9.801, "b": 8.915, "c": 5.249, "beta": 105.81}, "sites": [["Ca", "2a", 0, 0, 0], ["Ca", "2b", 0, 0.4039, 0.5], ["Ni", "2a", 0, 0.6106, 0], ["Co", "2b", 0, 0.7936, 0.5], ["Si", "4c", 0.2131, 0.1092, 0.521], ["Si", "4c", 0.2124, 0.295, 0.0194], ["O", "4c", 0.1167, 0.6134, 0.3915], ["O", "4c", 0.1174, 0.7893, 0.8982], ["O", "4c", 0.1386, 0.4524, 0.9284], ["O", "4c", 0.1398, 0.952, 0.4283], ["O", "4c", 0.1482, 0.1832, 0.755], ["O", "4c", 0.1498, 0.2208, 0.2561]], "relaxed_in": "r²SCAN+U (U = 2.4 eV on Ni and 2.3 eV on Co)", "starting_structure": "a calculated one from the Materials Project"}, "values": {"magnetic_order": "antiferromagnetic", "kind_of_order_is_decided_in_this_method": true, "net_moment_μB_per_formula_unit": 0.0, "site_moments_μB": {"Ni": [1.73, -1.73], "Co": [2.63, -2.63], "O1": [0.05, -0.05], "O2": [0.05, -0.05]}, "list_of_orders": [{"order": "the ground state's order (spins opposed in none of the Co–Ni pairs at 3.09 Å, all at 5.65 Å and all of the Ni–Ni pairs at 6.62 Å)", "energy_meV_per_magnetic_atom": -1.7}, {"order": "spins opposed in none of the Co–Ni pairs at 3.09 Å, half at 5.65 Å and half of the Ni–Ni pairs at 6.62 Å", "energy_meV_per_magnetic_atom": -0.9}, {"order": "parallel spins", "energy_meV_per_magnetic_atom": 0}, {"order": "Co opposed to Ni (spins opposed in all of the Co–Ni pairs at 3.09 Å, all at 5.65 Å and none of the Ni–Ni pairs at 6.62 Å)", "energy_meV_per_magnetic_atom": 2.1}]}, "ground_state": {"method": "r²SCAN+U", "program": "dft", "energy_above_hull_meV_per_atom": 0}, "notes_on_the_results": {"notes": ["By their coarse meshes of k-points, the list's energies can be several meV off.", "Spins are parallel out to 5.25 Å, and opposed in all of the Co–Ni pairs at 5.65 Å and in all of the Co–Co pairs at 6.62 Å. The spins form alternating (100) layers, 4.7 Å apart.", "This is the lowest state found from 11 collinear starts. The list's distances and energies, per Ni or Co atom, are from rougher runs with fewer k-points, on the structure relaxed from parallel spins. With the full k-points, and relaxed only where that promised a gain, this state lies 1.7 meV per Ni or Co atom below parallel spins. Relaxing this order promised next to no gain, so its structure is the one to which the parallel start relaxed. The list leaves out further states, from +0.2 up.", "The electrons with a U may settle in several states, and this is the lowest that a search found in this cell. The orbitals with a U have less symmetry than the starting structure, and the atoms were free to follow."]}}